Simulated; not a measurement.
{"material": "amorphous Si₅₅Sr₂₃P₂₂ oxide", "family": "silicate glasses and oxynitrides", "design": {"base": "Si", "second": "Sr", "second_percent": 23, "third": "P", "third_percent": 22, "fourth": null, "fourth_percent": 0, "nitrogen": 0}, "nominal_atomic_percent": {"O": 65.28, "P": 7.64, "Si": 19.1, "Sr": 7.99}, "method": "One cell of this glass, which learned potentials quenched from the melt and DFT then relaxed. One cell's values scatter about the glass's. Springs kept the hot anions from pairing. So fast a quench leaves more disorder than a real glass has, and the composition may really crystallise or unmix. VASP then calculated the cells in r²SCAN+rVV10 at one k-point, without spin. A cell counts as relaxed if no force is over 0.15 eV/Å. A learned potential proposes how the ions follow a strain or a field, and directions in which it slides are pinned. That can leave one cell's modulus a fifth too high. The moduli are Voigt's averages, an upper bound. Neighbours are counted within 1.32 times the cation's usual distance to its three nearest anions, and their means are over the cations. The mean bond length averages each kind of bond's median. The formation energy is from the elements' crystals and molecules, whose runs had their own cutoff and k-meshes, with no correction. The electrons' responses are plain r²SCAN's. The spectrum is of independent electrons on a finer mesh, with the empty bands raised by HSE06's shift. Tauc's line is fitted where α is 30,000 to 200,000 per cm, and no gap is given where it ends well below the cells' lowest transitions. The index is at 633 nm, from ε∞ in a finite field, with that spectrum's dispersion.", "check_against_measurements": {"summary": "Against measurements on dense films and bulk glasses of oxides and oxynitrides, this method's mean error, and its root-mean-square error in a change, were: density 1% low and 5% (45 cases); Young's modulus 18% low and 21% (29 cases); index 1% high and 3% (34 cases); dielectric constant κ 3% low and 37% (76 cases); Tauc gap 13% low and 23% (31 cases, and 1 with no value). Over amorphous materials of all sorts, they were 1% high and 2% for 50 bond lengths, and 1% high and 13% for 53 coordination numbers. No formation energy or thermal conductivity was compared.", "properties": {"density": {"bar": "met", "least_change_taken_as_resolved": "12%"}, "Young's modulus": {"bar": "missed, with an error in a change of 21% (23% among films), against a bar of 11% and 64% for predicting no change", "least_change_taken_as_resolved": "26%"}, "refractive index": {"bar": "missed, with an error in a change of 4.1% among films, against a bar of 3.5% and 19% for predicting no change", "least_change_taken_as_resolved": "7%"}, "dielectric constant κ": {"bar": "missed, with an error in a change of 37% (45% among films), against a bar of 15% and 90% for predicting no change", "least_change_taken_as_resolved": "57%"}, "Tauc gap": {"bar": "missed, with an error in a change of 23%, against a bar of 9% and 39% for predicting no change", "least_change_taken_as_resolved": "26%"}, "mean bond length": {"bar": "missed, with an error in a change of 2.7% among films, against a bar of 2% and 22% for predicting no change", "least_change_taken_as_resolved": "4%"}, "mean coordination number": {"bar": "missed, with an error in a change of 13% (15% among films), against a bar of 10% and 69% for predicting no change", "least_change_taken_as_resolved": "17%"}}}, "atoms_in_the_cell": {"O": 68, "P": 8, "Si": 20, "Sr": 8}, "density_g_per_cm3": 2.789, "youngs_modulus_gpa": 52.129, "mean_coordination": 4.472, "mean_bond_length_angstrom": 1.903, "formation_energy_ev_per_atom": -2.915, "bulk_modulus_gpa": 29.372, "shear_modulus_gpa": 21.645, "failures": [], "structure_from_the_learned_potential": {"cubic_cell_side_angstrom": 11.622, "positions_angstrom": {"O": [[7.719, 7.52, 4.075], [4.044, 11.244, 8.201], [1.743, 3.384, 1.536], [9.093, 6.891, 6.199], [8.977, 11.252, 3.761], [1.717, 2.561, 3.877], [5.87, 2.897, 10.3], [5.113, 6.261, 8.695], [2.006, 3.546, 6.248], [5.92, 1.004, 0.323], [3.916, 1.389, 10.494], [10.189, 3.242, 8.695], [11.359, 3.916, 10.935], [11.62, 11.048, 4.304], [0.796, 6.558, 6.41], [6.558, 5.14, 5.942], [4.374, 3.82, 5.243], [8.293, 3.993, 10.894], [0.903, 0.917, 10.405], [2.75, 6.228, 7.946], [10.157, 1.543, 5.091], [8.851, 3.475, 3.81], [1.846, 9.562, 1.504], [0.828, 7.859, 4.129], [0.83, 10.272, 8.888], [7.451, 6.358, 10.451], [2.033, 0.89, 2.05], [0.704, 7.682, 8.841], [7.023, 1.39, 3.748], [9.695, 5.626, 9.649], [3.933, 1.755, 6.841], [2.69, 8.969, 10.178], [7.518, 10.757, 11.03], [8.909, 10.906, 8.815], [11.067, 8.64, 2.044], [7.186, 11.057, 1.892], [8.68, 1.401, 7.44], [6.432, 10.479, 4.252], [5.105, 10.07, 0.349], [9.184, 3.72, 6.319], [4.057, 8.394, 3.256], [1.68, 5.282, 4.245], [9.92, 8.613, 4.536], [11.398, 2.115, 2.29], [1.96, 0.862, 7.976], [9.324, 5.841, 0.533], [5.552, 9.291, 8.903], [2.944, 11.238, 5.924], [3.11, 7.23, 5.293], [11.294, 3.886, 4.895], [6.371, 3.982, 3.494], [9.78, 10.921, 6.254], [5.331, 8.258, 5.44], [4.985, 6.14, 4.037], [7.617, 3.546, 8.447], [10.42, 6.353, 3.245], [1.26, 7.015, 0.854], [8.136, 1.521, 10.138], [0.452, 5.08, 8.611], [7.911, 2.777, 1.584], [7.829, 9.0, 6.018], [5.857, 10.514, 6.709], [3.999, 4.087, 7.936], [4.419, 3.035, 0.709], [11.042, 0.682, 8.166], [3.367, 5.17, 10.131], [6.361, 0.078, 8.822], [0.2, 9.027, 11.112]], "P": [[1.304, 2.18, 2.363], [4.959, 2.081, 11.35], [5.469, 10.579, 8.2], [3.159, 0.428, 7.125], [3.854, 5.454, 8.746], [8.676, 7.897, 5.184], [4.375, 7.529, 4.4], [8.652, 5.568, 10.849]], "Si": [[1.125, 6.415, 7.981], [3.584, 3.338, 6.545], [6.376, 9.515, 5.509], [0.755, 8.518, 0.989], [9.66, 0.107, 7.609], [5.636, 4.745, 4.763], [9.894, 3.105, 4.983], [10.893, 4.453, 9.518], [10.236, 11.543, 4.778], [1.266, 3.801, 4.812], [0.741, 0.252, 8.98], [10.924, 7.846, 3.439], [7.757, 11.59, 9.697], [1.564, 6.724, 5.0], [7.485, 2.807, 3.094], [1.147, 8.94, 9.793], [7.432, 11.464, 3.421], [7.415, 2.989, 9.964], [8.959, 2.958, 7.687], [6.332, 11.033, 0.529]], "Sr": [[8.195, 5.738, 2.669], [0.108, 5.216, 1.526], [4.642, 7.915, 10.817], [2.09, 10.421, 3.675], [2.749, 11.101, 0.022], [9.93, 2.017, 0.445], [7.396, 6.199, 7.789], [2.189, 3.149, 10.846]]}}, "structure_relaxed_by_dft": {"cubic_cell_side_angstrom": 11.566, "positions_angstrom": {"O": [[7.73, 7.749, 4.087], [3.986, 11.208, 8.23], [1.777, 3.376, 1.527], [9.053, 6.941, 6.192], [8.908, 11.12, 3.769], [1.777, 2.517, 3.841], [5.787, 2.742, 10.134], [5.087, 6.286, 8.414], [2.008, 3.535, 6.19], [5.827, 0.963, 0.323], [3.77, 1.407, 10.544], [10.101, 3.252, 8.694], [11.249, 3.934, 10.938], [0.023, 11.003, 4.138], [0.771, 6.483, 6.335], [6.731, 5.097, 5.678], [4.429, 3.79, 5.233], [8.088, 3.99, 10.844], [0.751, 1.046, 10.477], [2.669, 6.198, 7.934], [10.111, 1.519, 4.994], [8.802, 3.475, 3.74], [1.855, 9.431, 1.52], [0.888, 7.859, 4.107], [1.009, 10.34, 9.016], [7.26, 6.349, 10.405], [2.112, 0.871, 2.01], [0.638, 7.768, 8.681], [6.999, 1.368, 3.715], [9.531, 5.624, 9.692], [3.919, 1.734, 6.818], [2.708, 8.74, 10.152], [7.458, 10.682, 10.955], [8.872, 10.811, 8.738], [10.983, 8.665, 2.065], [7.112, 10.945, 1.884], [8.67, 1.374, 7.357], [6.353, 10.427, 4.252], [5.052, 9.969, 0.329], [9.219, 3.696, 6.267], [4.092, 8.386, 3.309], [1.706, 5.251, 4.169], [9.973, 8.67, 4.624], [11.408, 2.07, 2.25], [1.974, 1.013, 8.099], [9.051, 5.81, 0.625], [5.499, 9.248, 8.887], [2.737, 11.207, 6.035], [3.144, 7.124, 5.286], [11.262, 3.857, 4.747], [6.332, 3.903, 3.312], [9.867, 10.859, 6.208], [5.369, 8.136, 5.468], [5.005, 6.094, 3.967], [7.554, 3.498, 8.352], [10.352, 6.397, 3.331], [1.07, 6.88, 0.923], [8.112, 1.49, 10.047], [0.357, 5.144, 8.628], [8.019, 2.533, 1.502], [7.83, 9.085, 6.087], [5.706, 10.438, 6.669], [3.944, 4.077, 7.901], [4.507, 3.118, 0.677], [11.003, 0.676, 8.169], [3.521, 5.255, 10.082], [6.329, 0.069, 8.738], [0.212, 8.962, 11.069]], "P": [[1.366, 2.146, 2.325], [4.905, 2.068, 11.295], [5.4, 10.521, 8.171], [3.086, 0.467, 7.191], [3.853, 5.483, 8.643], [8.688, 8.013, 5.23], [4.403, 7.464, 4.407], [8.437, 5.549, 10.855]], "Si": [[1.054, 6.429, 7.924], [3.585, 3.316, 6.505], [6.348, 9.459, 5.507], [0.715, 8.428, 1.013], [9.649, 0.082, 7.558], [5.669, 4.665, 4.626], [9.859, 3.081, 4.894], [10.754, 4.485, 9.535], [10.219, 11.463, 4.698], [1.293, 3.772, 4.739], [0.738, 0.354, 9.051], [10.902, 7.886, 3.471], [7.72, 11.504, 9.621], [1.585, 6.68, 4.953], [7.495, 2.734, 2.967], [1.178, 8.879, 9.76], [7.375, 11.377, 3.402], [7.339, 2.932, 9.877], [8.928, 2.932, 7.625], [6.273, 10.944, 0.516]], "Sr": [[8.105, 5.81, 2.881], [11.504, 5.072, 1.633], [4.74, 7.768, 10.738], [2.16, 10.382, 3.652], [2.729, 10.95, 11.563], [10.071, 1.804, 0.319], [7.382, 6.103, 7.683], [2.189, 3.294, 10.794]]}}, "run_times": ["melt and quench on the learned potential PET-MAD-S 1.6 (with VASP's single points, to correct its pressure), 6 runs (99 to 104 atoms): 5,033 to 8,420 s each on 4 vCPUs (AMD EPYC).", "r²SCAN+rVV10 relaxation in VASP, 6 runs (99 to 104 atoms): 339 to 1,583 s each on 16 vCPUs (AMD EPYC).", "r²SCAN response to a field in VASP, 4 runs (101 to 104 atoms): 1,053 to 2,381 s each on 16 vCPUs (AMD EPYC).", "r²SCAN response to a field in VASP (again, by damped steps, as the Born charges had missed their sum rule) (101 atoms): 1,800 s on 16 vCPUs (AMD EPYC).", "r²SCAN+rVV10 force constants in VASP, 4 runs (101 to 104 atoms): 532 to 828 s each on 16 vCPUs (AMD EPYC, Intel Xeon).", "r²SCAN+rVV10 elastic constants in VASP, 6 runs (99 to 104 atoms): 692 to 3,569 s each on 16 vCPUs (AMD EPYC).", "HSE06 levels in VASP, 4 runs (101 to 104 atoms): 144 to 284 s each on 16 vCPUs (AMD EPYC).", "r²SCAN optical spectrum in VASP, 4 runs (101 to 104 atoms): 669 to 1,209 s each on 16 vCPUs (AMD EPYC)."]}